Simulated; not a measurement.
{"formula": "Pr2Te4O11", "space_group": "C2/c", "property": "relaxed structure and ground state", "method": {"name": "PBE+D3", "program": "our DFT code", "in_general": "The crystal is relaxed with density functional theory in our DFT code, a plane-wave PAW code, using PBE+D3, with spin. That is PBE, a GGA functional, with the D3(BJ) correction for dispersion forces. DFT starts from a learned potential's guess (PET-MAD or PET-OMat) where that lies near the starting structure, and from the starting structure too where the guess goes far. A few collinear magnetic orders are tried wherever a moment survives, and the relaxation keeps the starting symmetry unless such an order lowers it. All this is at 0 K, for perfectly ordered crystals, without zero-point energy, spin–orbit coupling or a Hubbard U.", "caveats": ["Holding 4f in the core can leave false steps in formation energy against La and Lu, which keep it in the valence. We haven't measured them in PBE+D3. A frozen 4f shell overstates the lanthanides' contraction. In our r²SCAN tests against measured cells, insulators' volumes were typically 2% too large with Pr or Nd and 1 to 2% too small with Dy to Tm, against 0.5% too large with Y, La or Lu.", "Pr's filled 4f level can really lie above the anions' bands, and narrow the gap greatly. Pr₂O₃'s measured optical gap is 3.9 eV (quoted by Boust et al., arXiv:2110.00400), while in our test HSE06 gave 5.3 with that shell frozen.", "Our PAW files hold the 4f electrons of Pr in the core, as those of a trivalent ion, so its 4f moments and levels are left out unless a method treats that shell by name."]}, "notes": ["Pr is calculated as trivalent, with its 4f electrons held in the core, so their moment and levels are left out. Its PAW file is pslibrary's, regenerated by Quantum ESPRESSO 7.5's atomic code with an added f projector that was set by agreement with VASP."], "values": {"volume_Å3_per_atom": 15.54, "density_g_per_cm3": 6.09, "formation_energy_eV_per_atom": -1.839, "band_gap_eV": 3.27, "least_direct_gap_eV": 3.45, "magnetic_order_without_4f_moments": "none"}, "structure": {"cell": {"a": 12.742, "b": 5.271, "c": 16.367, "beta": 106.05}, "sites": [["Pr", "8f", 0.1185, 0.2441, 0.0377], ["Te", "8f", 0.1217, 0.2292, 0.704], ["Te", "8f", 0.1284, 0.2201, 0.37], ["O", "4e", 0, 0.6357, 0.25], ["O", "8f", 0.0264, 0.0929, 0.6018], ["O", "8f", 0.071, 0.3796, 0.452], ["O", "8f", 0.1513, 0.444, 0.1743], ["O", "8f", 0.2071, 0.0382, 0.9421], ["O", "8f", 0.2491, 0.435, 0.3686]], "relaxed_in": "PBE+D3", "starting_structure": "a measured one from the Crystallography Open Database", "before_relaxation": {"space_group": "C2/c", "cell": {"a": 12.688, "b": 5.236, "c": 16.292, "beta": 106.05}, "sites": [["Pr", "8f", 0.1189, 0.2442, 0.0376], ["Te", "8f", 0.1198, 0.2296, 0.703], ["Te", "8f", 0.1295, 0.2224, 0.3714], ["O", "4e", 0, 0.6458, 0.25], ["O", "8f", 0.0266, 0.0948, 0.6014], ["O", "8f", 0.0724, 0.3795, 0.4528], ["O", "8f", 0.1476, 0.4453, 0.1727], ["O", "8f", 0.2068, 0.0394, 0.9422], ["O", "8f", 0.2495, 0.4336, 0.3703]]}}, "measured": ["Measured at an unlisted temperature: a = 12.688 Å, b = 5.236 Å, c = 16.292 Å and β = 106.05° (Ijjaali et al., Journal of Alloys and Compounds 354, 115, 2003; COD 1531569). The relaxed volume is 1.6% larger. In the measured cell, the relaxed fractional coordinates put every atom within 0.06 Å of its measured place."], "notes_on_the_results": {"notes": ["Relaxed Pr₂Te₄O₁₁: space group C2/c, 34 atoms in the primitive cell, 15.54 Å³ per atom, 6.09 g/cm³", "Neighbours: Pr has 8 O at 2.40 to 2.63 Å. Te1 has 4 O (3 at 1.86 to 2.03 and 1 at 2.44 Å) [TeO₃ trigonal pyramid]. Te2 has 3 O (1 at 1.89, 1 at 1.90 and 1 at 1.92 Å) [TeO₃ trigonal pyramid]. O1 has 2 Te at 2.03 Å (139° apart). O2, O3 and O5 have 1 Te at 1.89 to 1.92 Å and 2 Pr at 2.41 to 2.63 Å. O4 has 1 Te at 1.86 Å and 1 Pr at 2.40 Å. O6 has 2 Te at 1.92 and 2.44 Å and 1 Pr at 2.53 Å. The shortest Pr–Pr distance is 3.88 Å.", "Formation energy: −1.839 eV per atom, from double hcp Pr (space group P6_3/mmc), trigonal Te (space group P3_121) and O₂ molecules.", "Holding 4f in the core can leave false steps in formation energy against La and Lu, which keep it in the valence. We haven't measured them in PBE+D3. A frozen 4f shell overstates the lanthanides' contraction. In our r²SCAN tests against measured cells, insulators' volumes were typically 2% too large with Pr or Nd and 1 to 2% too small with Dy to Tm, against 0.5% too large with Y, La or Lu. Pr's filled 4f level can really lie above the anions' bands, and narrow the gap greatly. Pr₂O₃'s measured optical gap is 3.9 eV (quoted by Boust et al., arXiv:2110.00400), while in our test HSE06 gave 5.3 with that shell frozen.", "Magnetism: no moments survive from a start with parallel spins. Pr's 4f moment is left out, since its 4f electrons are held in the core.", "Band gap (PBE+D3): 3.27 eV, indirect, from Γ to a point near k = (0, 0.55, 0). The least direct gap is 3.45 eV, at a point near k = (0, 0.55, 0). Here k is in the reciprocal axes of the conventional cell."]}, "run_times": {"this_calculation": ["The learned potential PET-OMat, first guess at the structure, which DFT may not use (34 atoms): 18 s on 4 vCPUs (AMD EPYC).", "Our DFT code, PBE+D3 single point, 2 runs (34 atoms): 19 s (98 k-points) and 21 s (25 k-points, spin-polarised) on 16 vCPUs.", "Our DFT code, PBE+D3 relaxation (34 atoms, 25 k-points, 9 steps): 44 s on 16 vCPUs (AMD EPYC).", "Our DFT code, PBE+D3 single point with band energies, 4 runs (34 atoms, 25 k-points): from 9 s (bands at 15 k-points) to 31 s (bands at 48 k-points) on 16 vCPUs, summing to 66 s.", "s-dftd3, D3 dispersion energies at several volumes (34 atoms): 1 s on 4 vCPUs (AMD EPYC).", "Together these used 41 vCPU-minutes."]}}